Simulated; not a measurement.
{"formula": "MnCr2Se4", "space_group": "C2/m", "property": "Raman spectrum", "method": {"name": "harmonic modes at Γ, from force constants by displacements in r²SCAN, and Raman tensors by perturbation theory in PBEsol, with Placzek's formula for a powder's areas at 532 nm and 300 K, off resonance", "program": "The DFT code, with our own scripts for the modes, their symmetries and their areas", "known_error": "In our tests on 11 magnets with a gap, ten of them with a U, half of 62 measured Raman lines were met within 1.2%, and nine in ten within 3.8%."}, "notes": ["Strongest means of largest area. Widths aren't calculated, and a narrow line may stand taller.", "At third order the DFT code takes a magnet only in a GGA without a U, whose gap is usually far too narrow, and the response may then be several times too large. So the lines' areas, the permittivity and any longitudinal frequency are unsettled, and nothing that rests on them counts as a value.", "Only a few kinds of bond are examined in naming a mode's motion, so it may also stretch others.", "The magnetic order has less symmetry than the atoms, and the modes are averaged over its domains, so any splitting that it causes is left out.", "Scattering by magnons is left out.", "The remaining notes are on the crystal's structure and ground state.", "A real form can lie above another if it is made at high pressure or temperature. DFT can also misrank two forms, as r²SCAN puts rutile above anatase, and hcp Co above bcc.", "r²SCAN can choose the wrong magnetic order, or give one to a crystal that really has none."], "caution": "Some of these results are doubtful; see the notes after them.", "values": {"lines_allowed_by_symmetry": 9, "strongest_line_cm-1": null, "strongest_line_percent_of_area": null, "strongest_line_efficiency_1e-9_per_cm_per_sr": null, "total_efficiency_1e-9_per_cm_per_sr": null, "lines": [{"frequency_cm-1": 108, "symmetry": "Ag", "area_percent_of_strongest": null, "kinetic_energy_and_motion": "Se 84%, Cr 16%"}, {"frequency_cm-1": 116, "symmetry": "Bg", "area_percent_of_strongest": null, "kinetic_energy_and_motion": "Se 77%, Cr 23%"}, {"frequency_cm-1": 144, "symmetry": "Ag", "area_percent_of_strongest": null, "kinetic_energy_and_motion": "Se 88%"}, {"frequency_cm-1": 148, "symmetry": "Bg", "area_percent_of_strongest": null, "kinetic_energy_and_motion": "Se 98%"}, {"frequency_cm-1": 167, "symmetry": "Ag", "area_percent_of_strongest": null, "kinetic_energy_and_motion": "Se 97%"}, {"frequency_cm-1": 187, "symmetry": "Ag", "area_percent_of_strongest": null, "kinetic_energy_and_motion": "Se 88%"}, {"frequency_cm-1": 237, "symmetry": "Bg", "area_percent_of_strongest": null, "kinetic_energy_and_motion": "Cr 75%, Se 25%; stretches Cr–Se"}, {"frequency_cm-1": 241, "symmetry": "Ag", "area_percent_of_strongest": null, "kinetic_energy_and_motion": "Cr 67%, Se 33%; stretches Cr–Se"}, {"frequency_cm-1": 273, "symmetry": "Ag", "area_percent_of_strongest": null, "kinetic_energy_and_motion": "Cr 90%; stretches Cr–Se"}], "optical_modes_by_where_symmetry_allows_them": {"Raman": "6Ag + 3Bg", "infrared": "3Au + 6Bu"}, "mean_electronic_permittivity_in_PBEsol": null}, "structure": {"cell": {"a": 13.728, "b": 3.69, "c": 6.399, "beta": 117.77}, "sites": [["Mn", "2a", 0, 0, 0], ["Cr", "4i", 0.2565, 0, 0.2681], ["Se", "4i", 0.132, 0, 0.461], ["Se", "4i", 0.3635, 0, 0.0272]], "relaxed_in": "r²SCAN", "starting_structure": "a calculated one from the Materials Project"}, "ground_state": {"method": "r²SCAN", "program": "dft", "energy_above_hull_meV_per_atom": 27, "magnetic_order": "antiferromagnetic"}, "notes_on_the_results": {"notes": ["By the unsettled areas, the line of largest area, at 187 cm⁻¹ and of symmetry Ag, has an efficiency of 63325 × 10⁻⁹ per cm and steradian, and 31% of the area of all the lines. Together, they have 203356 × 10⁻⁹ per cm and steradian.", "In the vibration at 187 cm⁻¹, with the largest move of an atom taken as 0.1 Å, the first-order changes of length include +0.01 to +0.07 Å for Cr–Se (2.51 to 2.61 Å long, and changing most at 2.61) and −0.07 to −0.05 Å for Mn–Se (2.65 to 2.69 Å long, and changing most at 2.69).", "For the three strongest lines by the unsettled areas, the sites with at least 15% of the kinetic energy are: Se2 (63%) and Se1 (26%) in the Ag line at 187 cm⁻¹; Cr (67%) and Se1 (21%) in the Ag line at 241 cm⁻¹; Se2 (61%) and Se1 (36%) in the Ag line at 167 cm⁻¹. An element's sites are numbered in the structure's order.", "The Raman tensors hadn't quite settled with the k-points and the real-space grids. The DFT code bounds their error by 22% of the largest entry, and a strength goes as their square.", "With a least direct gap of only 0.41 eV in PBEsol, the Raman strengths are rough, and in our test a gap of 1.2 eV gave ZnO the wrong strongest line. They grow fast as a gap narrows, so any error in the gap shows in them, and a laser of 2.33 eV that is near the real gap, or above it, gives other strengths, by resonance.", "A separate calculation of its harmonic spectrum, by frozen waves, found no imaginary mode at its own wavevectors.", "The remaining notes are on the crystal's structure and ground state.", "The crystal lies 27 meV per atom above another structure of this formula, one built by analogy with a form of MnCr₂S₄, in space group Fd-3m.", "A non-collinear magnetic order, of which none was calculated, is likely to be lower.", "In its magnetic order, a distortion shifts atoms by up to 0.03 Å, which is averaged out in the structure that is given.", "Without a U, the gap in r²SCAN of a compound with moments on an open d shell can be several times too narrow."]}, "run_times": {"this_property": ["r²SCAN finite-difference Γ-point phonons with their ground state (14 atoms, 84 k-points, spin-polarised): 27 min on 16 vCPUs (AMD EPYC).", "PBEsol single point, 2 runs (14 atoms, spin-polarised): 14 s (30 k-points) and 32 s (120 k-points) on 4 vCPUs (AMD EPYC).", "PBEsol DFPT Raman tensors and χ⁽²⁾ with their ground state (14 atoms, 48 k-points, 960-point k-mesh for the field's response in a reduced basis, spin-polarised): 2.9 h on 32 vCPUs (Intel Xeon).", "PBEsol single point with band energies, 2 runs (14 atoms, 120 k-points, spin-polarised): 25 s (bands at 50 k-points) and 42 s (bands at 151 k-points) on 16 vCPUs (AMD EPYC).", "Together these used 99 vCPU-hours."]}}